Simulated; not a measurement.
{"formula": "La3AgSnS7", "space_group": "P6_3", "property": "dielectric response", "method": {"name": "r²SCAN perturbation theory, at 0 K", "program": "dft"}, "notes": ["The indices and the reflectance, at normal incidence, hold well below the gap and above the vibrations, and the polarisability is by Clausius and Mossotti's relation. A single permittivity is a mean over directions, and the single index and the reflectance follow from the mean electronic permittivity. The principal indices are listed lowest first, and the birefringence is their spread.", "Tensors have x along a and y in the plane of a and b, and a Born tensor is that of the atom at its site's listed position, with a row for each direction of the field. An element's sites are numbered in the structure's order.", "The listed frequencies are harmonic, at Γ and transverse, with each degenerate set given once. Stability away from Γ wasn't calculated.", "The static permittivity is for a cell that keeps its shape, so it leaves out any part from a piezoelectric strain.", "The values leave out spin–orbit coupling.", "The remaining notes are on the crystal's structure and ground state.", "r²SCAN puts Cu's and Ag's filled d levels too high, so such a compound's gap is typically 0.6 to 1.1 eV too narrow, and can close."], "caution": "Some of these results are doubtful; see the notes after them.", "structure": {"cell": {"a": 10.486, "c": 6.049}, "sites": [["Ag", "2a", 0, 0, 0], ["La", "6c", 0.1311, 0.359, 0.0654], ["Sn", "2b", "1/3", "2/3", 0.6435], ["S", "2b", "1/3", "2/3", 0.2541], ["S", "6c", 0.0953, 0.5788, 0.8108], ["S", "6c", 0.1003, 0.2664, 0.5392]], "relaxed_in": "r²SCAN", "starting_structure": "a calculated one from the Materials Project"}, "values": {"static_permittivity": 16.5, "electronic_permittivity": 6.81, "ionic_permittivity": 9.68, "refractive_index": 2.61, "principal_refractive_indices": [2.603, 2.614, 2.614], "birefringence": 0.011, "reflectance_below_the_gap": 0.199, "electronic_polarisability_Å3_per_formula_unit": 45.4, "static_permittivity_tensor": [[15.6, 0, 0], [0, 15.6, 0], [0, 0, 18.3]], "electronic_permittivity_tensor": [[6.83, 0, 0], [0, 6.83, 0], [0, 0, 6.77]], "born_charges_e": [{"site": "Ag", "mean": 0.53, "tensor": [[0.53, -0.02, 0], [0.02, 0.53, 0], [0, 0, 0.54]]}, {"site": "La", "mean": 4.23, "tensor": [[3.73, -0.11, -0.38], [-0.01, 4.95, -0.59], [-0.23, -0.02, 4.01]]}, {"site": "Sn", "mean": 3.29, "tensor": [[3.15, 0.13, 0], [-0.13, 3.15, 0], [0, 0, 3.57]]}, {"site": "S1", "mean": -2.23, "tensor": [[-2.08, -0.05, 0], [0.05, -2.08, 0], [0, 0, -2.55]]}, {"site": "S2", "mean": -2.28, "tensor": [[-2.58, 0.2, -0.24], [0.28, -2.4, 0.19], [-0.39, 0.12, -1.85]]}, {"site": "S3", "mean": -2.49, "tensor": [[-2.95, -0.1, -0.1], [-0.24, -1.82, 0.18], [-0.01, 0.14, -2.68]]}], "infrared_active_frequencies_cm-1": [33, 51, 71, 83, 93, 110, 118, 141, 153, 159, 179, 180, 184, 193, 201, 222, 264, 278, 283, 339, 340, 390], "permittivity_that_each_adds": [0.5, 0.09, 0.03, 0.09, 0.41, 0.12, 0.4, 1.64, 0.16, 0.62, 0.3, 0.11, 2.26, 0.42, 1.92, 0.23, 0.05, 0.02, 0.02, 0.2, 0.0, 0.08], "other_optical_frequencies_cm-1": [70, 78, 80, 85, 89, 90, 94, 113, 129, 134, 170, 173, 183, 190, 203, 212, 216, 238, 242, 266, 284, 341, 350, 390], "highest_polar_longitudinal_frequency_cm-1": 400}, "ground_state": {"method": "r²SCAN", "program": "dft", "energy_above_hull_meV_per_atom": 0, "magnetic_order": "none"}, "notes_on_the_results": {"notes": ["The k-mesh may be coarse for the vibrations. It wasn't refined further, since a small error in their forces would change the static permittivity by under 4%.", "Of the 9.68 that the ions add to the mean permittivity, 2.26 comes from the vibration at 184 cm⁻¹ (kinetic energy 87% S), 1.92 from that at 201 cm⁻¹ (91% S) and 1.64 from that at 141 cm⁻¹ (51% S and 47% La). The lowest vibration that adds 0.1 or more is at 33 cm⁻¹ (82% Ag and 12% La), and adds 0.50. The polar vibrations' mean frequency, weighted by what each adds and taken over inverse squares, is 106 cm⁻¹.", "The lowest optical vibration's kinetic energy is 82% Ag and 12% La, and the highest one's 82% S and 18% Sn."], "on_the_method": {"known_error": "In our tests against measurements, in r²SCAN, electronic permittivities over 5, in transition metals' compounds, were typically 16% too high (12 crystals), and static ones under 20 in those compounds were 13% off (10, mostly measured at room temperature)."}}, "run_times": {"this_property": ["r²SCAN DFPT Γ-point phonons, permittivity and Born charges with their ground state (24 atoms, 45 k-points, further k-points of its own for the field's response): 3.5 min on 16 vCPUs (AMD EPYC)."]}}